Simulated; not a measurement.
{"formula": "Hg2IBr", "space_group": "I4mm", "property": "electric field gradients and quadrupole couplings", "method": {"name": "r²SCAN+rVV10", "program": "dft", "known_error": "These runs use's own PAW data, which differ from the ground state's."}, "notes": ["The gradients are for atoms at rest. Vzz is the tensor's principal value of largest size. A coupling is the size of eQVzz/h, for the isotope's tabulated quadrupole moment Q (Stone, IAEA, INDC(NDS)-0833, 2021). A site's number counts its element's sites in the structure's order.", "Spin–orbit coupling is left out, which can move the gradients at and beside Hg and I. In our tests it moved some heavy elements' by next to nothing, and Bi's in Bi₂Se₃ by over half.", "The remaining notes are on the crystal's structure and ground state.", "With spin–orbit coupling a gap in r²SCAN+rVV10 is usually too narrow, so it needn't be nearer the real one than the gap without."], "caution": "The crystal's structure or ground state is in some doubt; see the notes after the results.", "structure": {"cell": {"a": 4.766, "c": 11.489}, "sites": [["Hg", "2a", 0, 0, 0], ["Hg", "2a", 0, 0, 0.2259], ["I", "2a", 0, 0, 0.4644], ["Br", "2a", 0, 0, 0.7732]], "relaxed_in": "r²SCAN+rVV10", "starting_structure": "a calculated one from the Open Quantum Materials Database"}, "values": {"sites": {"Hg1": {"Vzz_1e21_V_per_m2": -45.6, "asymmetry": 0.0, "Vzz_axis": "along c (along its bonds to Br and Hg)", "isotope": "201Hg", "quadrupole_coupling_size_MHz": 427, "highest_NQR_line_MHz": 213}, "Hg2": {"Vzz_1e21_V_per_m2": -52.1, "asymmetry": 0.0, "Vzz_axis": "along c (along its bonds to Hg and I)", "isotope": "201Hg", "quadrupole_coupling_size_MHz": 487, "highest_NQR_line_MHz": 244}, "I": {"Vzz_1e21_V_per_m2": 40.0, "asymmetry": 0.0, "isotope": "127I", "quadrupole_coupling_size_MHz": 665, "highest_NQR_line_MHz": 200}, "Br": {"Vzz_1e21_V_per_m2": 29.0, "asymmetry": 0.0, "isotope": "79Br", "quadrupole_coupling_size_MHz": 216, "highest_NQR_line_MHz": 108}}}, "ground_state": {"method": "r²SCAN+rVV10", "program": "dft", "energy_above_hull_meV_per_atom": 4, "magnetic_order": "none"}, "notes_on_the_results": {"notes": ["We haven't compared a gradient at Hg1 and Hg2 with measurement, so the known error doesn't cover it.", "The remaining notes are on the crystal's structure and ground state.", "In our tests on crystals of molecules, so narrow a gap in r²SCAN+rVV10 was typically 25 to 40% narrower than HSE06's, which may itself be too narrow."]}, "run_times": {"this_property": ["r²SCAN+rVV10 single point with electric field gradients (4 atoms, 288 k-points): 8 s on 4 vCPUs (Intel Xeon)."]}}